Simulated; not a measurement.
{"formula": "BaCu2SnS4", "space_group": "P3_121", "property": "self-trapping of a carrier as a small polaron", "of": {"carrier": "electron"}, "method": {"name": "r²SCAN supercell at one k-point, searched from several distortions in PBEsol, with the carrier's self-interaction avoided by taking its energy from an orbital of the distorted, neutral cell and its forces from a run with a twentieth of it, and corrected for the cell's size", "program": "VASP 6.6.1, with our DFT code for the permittivities, and pydefect 0.10.1 for the correction", "known_error": "In 34 cases in oxides and halides, of which only three were free holes, it agreed with measurement on whether a carrier traps itself."}, "notes": ["The supercell has 72 atoms, and its images lie 11.1 Å apart. In that cell, at one mean-value k-point, away from Γ, VASP relaxed two starting distortions with PBEsol, and then with r²SCAN the lowest that stayed localised. In r²SCAN, at that k-point, the undistorted cell's lowest empty orbital is 57% on S, 23% on Sn and 19% on Cu, counting only what lies within spheres about the atoms, which would miss much of it if it is s-like. The electron's level is the energy of the lowest empty orbital of the distorted, neutral cell.", "A starting distortion around a single atom was calculated for Sn and Cu, and for no other element.", "The values leave out spin–orbit coupling.", "The remaining notes are on the crystal's structure and ground state.", "r²SCAN puts Cu's and Ag's filled d levels too high, so such a compound's gap is typically 0.6 to 1.1 eV too narrow, and can close."], "values": {"trapping_energy_eV": 0.0}, "structure": {"cell": {"a": 6.389, "c": 15.718}, "sites": [["Ba", "3a", 0.4261, 0, "1/3"], ["Cu", "6c", 0.0635, 0.4321, 0.4214], ["Sn", "3b", 0.2945, 0, "5/6"], ["S", "6c", 0.0601, 0.5582, 0.0469], ["S", "6c", 0.1124, 0.7653, 0.502]], "relaxed_in": "r²SCAN", "starting_structure": "a calculated one from the Materials Project"}, "ground_state": {"method": "r²SCAN", "program": "our DFT code", "energy_above_hull_meV_per_atom": 0, "magnetic_order": "none"}, "notes_on_the_results": {"notes": ["A localised electron is only metastable, and costs 0.34 eV more than a free one at the conduction-band bottom. So the trapping energy is given as 0. Its level lies 0.08 eV below that edge, and the distortion costs 0.42 eV.", "23% of its orbital is on one Sn, with 43% in all on four S nearby. The Sn's 4 bonds to S, of 2.43 Å, lengthen by 0.13 Å.", "These energies already include pydefect's correction for the cell's small size, mostly for the ions' polarisation beyond it. It lowers the electron's energy by 0.05 eV and deepens its level by 0.11 eV, but those parts depend on the supercell, and only the totals belong to the crystal. The correction uses a high-frequency permittivity of 7.6 to 8.0 by axis, and a static permittivity of 11.2 to 11.8 by axis."]}, "run_times": {"this_property": ["Our DFT code, r²SCAN DFPT Γ-point phonons, permittivity and Born charges with their ground state (24 atoms, 72 k-points, further k-points of its own for the field's response): 6.9 min on 16 vCPUs (Intel Xeon 6975P-C).", "pydefect, finite-size charge corrections, 3 runs: 4 to 5 s each on 4 vCPUs (AMD EPYC), summing to 14 s."]}}